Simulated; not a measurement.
{"formula": "Ca4PdAu3", "space_group": "I4/mmm", "property": "Bader charges", "method": {"name": "r²SCAN, with Bader's analysis of the density", "program": "our DFT code", "known_error": "In our tests on over 100 crystals, our DFT code's and VASP's mean charges of an element differed by 0.01 e in the median, and by about 0.3 e at most, in perchlorates, where our DFT code's match a calculation with all the electrons."}, "notes": ["A Bader charge is not an oxidation state: in a salt it's usually smaller, and in an alloy it also counts how the atoms share the space.", "Our own script averages the atoms' charges, and gives any maximum of the density on a bond between two like atoms of a non-metal or metalloid to those atoms.", "Electrons between the atoms, as in an electride, count as an atom's unless the density has a maximum there.", "The values leave out spin–orbit coupling."], "caution": "The crystal's structure or ground state is in some doubt; see the notes after the results.", "values": {"mean_charges_e": {"Ca": 1.37, "Pd": -1.33, "Au": -1.39}, "mean_basin_volumes_Å3": {"Ca": 13.7, "Pd": 30.6, "Au": 32.8}}, "structure": {"cell": {"a": 5.063, "c": 14.351}, "sites": [["Ca", "8g", 0, 0.5, 0.1241], ["Pd", "2a", 0, 0, 0], ["Au", "2b", 0, 0, 0.5], ["Au", "4e", 0, 0, 0.2474]], "relaxed_in": "r²SCAN", "starting_structure": "a calculated one from the Alexandria database"}, "ground_state": {"method": "r²SCAN", "program": "our DFT code", "energy_above_hull_meV_per_atom": 37, "magnetic_order": "none"}, "notes_on_the_results": {"notes": ["The remaining notes are on the crystal's structure and ground state.", "Another structure of this formula, one from OQMD in space group Pmm2, lies 35 meV per atom below the crystal."]}, "run_times": {"this_property": ["Our DFT code, r²SCAN single point with Bader charges (8 atoms, 512 k-points): 17 s on 4 vCPUs (Intel Xeon)."]}}